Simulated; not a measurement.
{"formula": "Nd2Cu2O5", "space_group": "Pbam", "property": "magnetic ground state among collinear orders", "method": {"name": "r²SCAN", "program": "our DFT code", "known_error": "On insulators without a U in our tests, it told rightly whether a magnet has a net moment or is an antiferromagnet in 124 of 135, missed measured ordered moments by 0.4 μB on average, and gave an order to 9 of 22 that really have none. Its competing phases and elements may have used one too. Put on one zero, their energies agreed within 0.13 meV per atom in nine of ten, but about one magnetic run in fifty ended in another state."}, "notes": ["The moments are spins alone, and a site's is that within a sphere whose radius is about 0.4 of its atom's shortest bond.", "A label such as O3 counts that element's sites, in the structure's order.", "Nd is calculated as trivalent, with its 4f electrons held in the core, so their moment and levels are left out. Its PAW file is pslibrary's, regenerated with an added f projector that was set by agreement with VASP."], "caution": "Some of these results are doubtful; see the notes after them.", "values": {"magnetic_order_without_4f_moments": "antiferromagnetic", "kind_of_order_is_decided_in_this_method": true, "net_moment_without_4f_moments_μB_per_formula_unit": 0.0, "site_moments_without_4f_moments_μB": {"Cu": [0.52, -0.52], "O3": [0.09, -0.09]}, "list_of_orders": [{"order": "the ground state's order (spins opposed in all of the Cu–Cu pairs at 2.87 Å, all at 3.77 Å, all at 3.99 Å and none at 4.22 Å)", "energy_meV_per_magnetic_atom": -97}, {"order": "spins opposed in none of the Cu–Cu pairs at 2.87 Å, all at 3.77 Å, all at 3.99 Å and half at 4.22 Å", "energy_meV_per_magnetic_atom": -89}, {"order": "spins opposed in all of the Cu–Cu pairs at 2.87 Å, all at 3.77 Å, all at 3.99 Å and all at 4.22 Å", "energy_meV_per_magnetic_atom": -83}, {"order": "spins opposed in none of the Cu–Cu pairs at 2.87 Å, all at 3.77 Å, none at 3.99 Å and none at 4.22 Å", "energy_meV_per_magnetic_atom": -49}, {"order": "parallel spins (0.3 μB on Cu)", "energy_meV_per_magnetic_atom": 0}]}, "structure": {"cell": {"a": 5.666, "b": 10.08, "c": 3.769}, "sites": [["Nd", "4g", 0.1505, 0.1491, 0], ["Cu", "4h", 0.1902, 0.4053, 0.5], ["O", "2b", 0, 0, 0.5], ["O", "4g", 0.2231, 0.3998, 0], ["O", "4h", 0.0857, 0.7067, 0.5]], "relaxed_in": "r²SCAN", "starting_structure": "a measured one from the Crystallography Open Database"}, "ground_state": {"method": "r²SCAN", "program": "our DFT code", "energy_above_hull_meV_per_atom": 31}, "notes_on_the_results": {"notes": ["By their coarse meshes of k-points, the list's energies can be several meV off.", "Another structure of this formula, one from Alexandria in space group C2/m, lies 5 meV per atom below the crystal.", "Spins are opposed in all of the Cu–Cu pairs at 2.88 Å and in all at 3.77 Å. The pairs that O bridges at over 140° are Cu–O–Cu at 3.77 Å (168°) and 4.00 Å (180°), all opposed; and Cu–O–Cu at 4.22 Å (158°), all parallel.", "This is the lowest state found from 14 collinear starts. The list's distances and energies, per Cu, are from rougher runs with fewer k-points, on the structure relaxed from parallel spins. With the two compared states relaxed and with the full k-points, this state lies 98 meV per Cu below parallel spins. The list leaves out further states, from −43 up. In the list, the state at 0 is a metal.", "Without a U, the gap in r²SCAN of a compound with moments on an open d shell can be several times too narrow."]}}